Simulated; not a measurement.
{"formula": "YTaO4", "space_group": "I4_1/a", "property": "Seebeck coefficient against doping and temperature", "of": {"carriers": "holes"}, "method": {"name": "Boltzmann equation at a constant relaxation time, on HSE06's bands with spin–orbit coupling, as our own script fitted them to its levels and r²SCAN's", "program": "The DFT code and BoltzTraP2 26.3.1", "known_error": "In our only tests with gaps over 1 eV in r²SCAN, on three oxides and TiCoSb, whose gaps reach 2.2 eV, it fell short of all 14 measured coefficients, typically by a third."}, "notes": ["BoltzTraP2 interpolated the bands from 231 k-points that symmetry leaves distinct, and misses further points near the edges by about 1 meV.", "Each mass is that of one parabolic band with as many holes and the same conductivity or Seebeck coefficient.", "The values without an axis are for grains of all orientations side by side.", "While one sign of carrier conducts, the coefficient depends on how the relaxation time changes with energy, and not on its length. The second set of values has scattering in proportion to the density of states, which in doped crystals missed measurements by more, nearly always falling short, and sometimes had the wrong sign.", "Doping only moves the Fermi level in the static crystal's bands, which is crude at 10²¹ per cm³. Phonon drag and polarons are left out, and whether the crystal can be so doped or so heated isn't calculated.", "The remaining notes are on the crystal's structure and ground state.", "In a wide-gap oxide of Ti, V, Nb, Ta, Mo or W, the gap in r²SCAN is typically 0 to 15% below the measured edge of absorption, by our tests."], "caution": "Some of these results are doubtful; see the notes after them.", "structure": {"origin_choice": 2, "cell": {"a": 5.198, "c": 10.96}, "sites": [["Y", "4a", 0, 0.25, 0.125], ["Ta", "4b", 0, 0.25, 0.625], ["O", "16f", 0.1793, 0.0015, 0.7156]], "relaxed_in": "r²SCAN", "starting_structure": "a guess, made by putting other elements into another crystal's structure, and relaxing or resizing it with learned potentials"}, "values": {"net_doping_per_cm3": [1e+18, 1e+19, 1e+20, 1e+21], "seebeck_coefficient_microvolt_per_K": {"300 K": [726, 528, 332, 154], "600 K": [804, 606, 408, 213], "900 K": [840, 641, 443, 245]}, "seebeck_coefficient_with_scattering_by_density_of_states_microvolt_per_K": {"300 K": [641, 443, 253, 107], "600 K": [749, 551, 354, 167], "900 K": [798, 600, 402, 207]}, "seebeck_coefficient_by_axis_microvolt_per_K": {"a": {"300 K": [721, 523, 329, 153], "600 K": [803, 605, 407, 212], "900 K": [839, 641, 442, 245]}, "c": {"300 K": [739, 541, 344, 156], "600 K": [808, 610, 412, 215], "900 K": [841, 643, 445, 246]}}, "conductivity_over_relaxation_time_1e18_per_ohm_m_s": {"300 K": [0.01, 0.1, 1.0, 9.9], "600 K": [0.0087, 0.087, 0.86, 8.2], "900 K": [0.0069, 0.069, 0.69, 6.5]}, "conductivity_over_relaxation_time_by_axis_1e18_per_ohm_m_s": {"a": {"300 K": [0.012, 0.12, 1.2, 11], "600 K": [0.0098, 0.098, 0.97, 9.2], "900 K": [0.0077, 0.077, 0.77, 7.3]}, "c": {"300 K": [0.0073, 0.073, 0.74, 7.4], "600 K": [0.0065, 0.065, 0.65, 6.2], "900 K": [0.0052, 0.052, 0.52, 5.0]}}, "fermi_level_below_the_valence_band_top_eV": {"300 K": [-0.15, -0.09, -0.03, 0.05], "600 K": [-0.36, -0.24, -0.12, 0.01], "900 K": [-0.6, -0.42, -0.24, -0.05]}, "conductivity_mass_in_electron_masses": {"300 K": [2.7, 2.7, 2.7, 2.9], "600 K": [3.2, 3.2, 3.3, 3.4], "900 K": [4.1, 4.1, 4.1, 4.3]}, "seebeck_mass_in_electron_masses": {"300 K": [6.0, 6.0, 6.1, 6.3], "600 K": [5.5, 5.6, 5.5, 5.4], "900 K": [4.9, 4.9, 4.8, 4.7]}, "highest_power_factor_over_relaxation_time_1e10_W_per_m_K2_s": {"300 K": 23, "600 K": 37, "900 K": 39}, "doping_at_that_power_factor_per_cm3": {"300 K": 1e+21, "600 K": 1e+21, "900 K": 1e+21}, "seebeck_coefficient_at_that_power_factor_microvolt_per_K": {"300 K": 154, "600 K": 213, "900 K": 245}, "gap_of_these_bands_eV": 6.07}, "ground_state": {"method": "r²SCAN", "program": "dft", "energy_above_hull_meV_per_atom": 15, "magnetic_order": "none"}, "notes_on_the_results": {"notes": ["The bands are r²SCAN's, corrected by a fit to HSE06's own levels at 40 k-points. Near the edges the fit misses a point that is left out of it by about 1 meV, on average.", "The bands have a gap of 6.07 eV, against a gap of 4.95 eV in r²SCAN with spin–orbit coupling.", "Within 0.3 eV of their top, the valence bands have maxima at the zone-boundary point k = (0, 0, 1) (one valley, shared by 2 bands). Here k is in the reciprocal axes of the conventional cell. Valleys with a barrier of under 15 meV between them count as one.", "The highest power factor is sought among the dopings of 10¹⁷ to 10²¹ per cm³ that give the coefficient the carriers' own sign, and leave the Fermi level within 0.5 eV of the gap. At 300, 600 and 900 K it is still rising at one of those limits.", "The remaining notes are on the crystal's structure and ground state.", "The crystal lies 15 meV per atom above another structure of this formula, a measured one (COD 1535553) in space group P2/c."]}, "run_times": {"this_property": ["r²SCAN+SOC single point with band energies, 5 runs (12 atoms, 75 k-points): from 7 s (bands at 8 k-points) to 23 s (bands at 102 k-points) on 16 vCPUs (AMD EPYC), summing to 72 s.", "Gaussian-process model of a hybrid's correction to the bands, 3 runs: 2 s each on 4 vCPUs (AMD EPYC), summing to 6 s.", "HSE06+SOC single point with band energies, 2 runs (12 atoms, 32 k-points, light settings): 64 s (bands at 18 k-points) and 65 s (bands at 14 k-points) on 16 vCPUs (AMD EPYC).", "BoltzTraP2, band interpolation and Boltzmann transport (12 atoms, 11 bands, 231 irreducible k-points): 9 s on 4 vCPUs (AMD EPYC).", "BoltzTraP2, band interpolation and search for valleys (12 atoms, 11 bands, 231 irreducible k-points): 4 s on 4 vCPUs (AMD EPYC).", "Together these used 55 vCPU-minutes."]}}